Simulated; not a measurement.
{"formula": "Li2Sr3Mg2Bi4", "space_group": "P-3m1", "property": "refractive index and optical absorption", "method": {"name": "r²SCAN+rVV10 by independent particles, moved to HSE06's gap, without excitons, local fields, phonons or spin–orbit coupling", "program": "dft", "known_error": "In our test on PbTe, whose gap spin–orbit coupling nearly closes, this method falsely made it a solar cell of 28% efficiency."}, "notes": ["If p, d or f levels of Bi form a band edge, spin–orbit coupling mixes them, which can shrink the spread between polarisations.", "The onsets share the error of HSE06's gap. In our tests on 56 compounds of Tl, Pb or Bi, HSE06 without spin–orbit coupling missed the measured gap by 0.5 eV on average, and was usually too wide.", "The remaining notes are on the crystal's structure and ground state.", "The ground state's two gaps alone don't show whether spin–orbit coupling has inverted the bands.", "Without spin–orbit coupling, the gap in r²SCAN+rVV10 of a compound of Pb, Bi or Po can be far wider than the real one, as it is in PbTe and Bi₂Te₃.", "With spin–orbit coupling a gap in r²SCAN+rVV10 is usually too narrow, unless the bands are inverted, so it needn't be nearer the real one than the gap without."], "caution": "Some of these results are doubtful; see the notes after them.", "structure": {"cell": {"a": 4.831, "c": 16.479}, "sites": [["Li", "2d", "1/3", "2/3", 0.1289], ["Sr", "1a", 0, 0, 0], ["Sr", "2c", 0, 0, 0.2611], ["Mg", "2d", "1/3", "2/3", 0.561], ["Bi", "2d", "1/3", "2/3", 0.3814], ["Bi", "2d", "1/3", "2/3", 0.8702]], "relaxed_in": "r²SCAN+rVV10", "starting_structure": "a calculated one from the Alexandria database"}, "values": {"refractive_index_at_long_wavelengths": 3.22, "electronic_permittivity": 10.4, "refractive_index_at_589_nm": 4.29, "refractive_index_at_589_nm_by_polarisation": {"across c": 4.22, "along c": 4.43}, "birefringence_at_long_wavelengths": 0.141, "birefringence_at_589_nm": 0.204, "abbe_number": null, "onset_of_direct_absorption_at_1_per_μm_eV": 1.22, "onset_above_band_gap_eV": 0.1, "onset_of_direct_absorption_at_10_per_μm_eV": 2.14, "direct_absorption_at_589_nm_per_μm": 8.1, "efficiency_of_an_ideal_solar_cell_0.5_μm_thick_by_direct_absorption_percent": 29.4}, "ground_state": {"method": "r²SCAN+rVV10", "program": "dft", "energy_above_hull_meV_per_atom": 8, "magnetic_order": "none"}, "notes_on_the_results": {"notes": ["Spin–orbit coupling takes much of HSE06's gap, so this spectrum, which lacks it, may be far from the real one.", "Every transition is moved down by 0.01 eV, which makes the least direct gap 1.12 eV, as in HSE06. That is also its band gap.", "The transition across r²SCAN+rVV10's least direct gap, at Γ, is allowed: its Kane energy 2|p|²/m is 11.09 eV, as a mean over polarisations (8.3 across c and 17 along c). That is summed over the 3 transitions within about 0.03 eV of the lowest.", "Some polarisation reaches 1 per μm at 1.16 eV, and at 1.31 eV all of them do, a spread of 0.15 eV. By axis, it is first reached at 1.31 eV across c and 1.16 eV along c.", "Up to 8 eV, the mean ε₂, smoothed by 0.1 eV, has a peak of 20 at 2.9 eV.", "Light of 589 nm lies above the direct gap, so the index there is the real part of a complex one, which we haven't tested and which can change fast with the wavelength. The mean index rises by 0.8741 from 656 to 486 nm, for an Abbe number of 3.8, which doesn't count, since the crystal absorbs at or near those wavelengths.", "Sunlight (AM1.5G) offers 43.9 mA/cm² above the band gap of 1.12 eV, of which a film 500 nm thick on a mirror, with no reflection at its front, absorbs 38.8. With only the radiative loss of a perfect absorber with that gap, a film's efficiency would be 29.4%.", "Spin–orbit coupling, which is left out, narrows the least direct gap by 0.61 eV, and may move the onsets by as much. The absorption at 589 nm could then be much stronger. A solar cell's efficiency could be far from this one.", "Spin–orbit coupling may invert these bands, which would make this spectrum's edge false."]}, "run_times": {"this_property": ["HSE06 single point (11 atoms, 72 k-points): 34 s on 16 vCPUs (Intel Xeon).", "r²SCAN+rVV10 single point with independent-particle optics (11 atoms, 72 k-points, 132 bands, k·p interpolation between the k-points): 97 s on 4 vCPUs (Intel Xeon).", "r²SCAN+rVV10 single point with independent-particle optics (11 atoms, 72 k-points, 1 k-point for the optics, 33 empty bands): 38 s on 4 vCPUs (Intel Xeon).", "Together these used 18 vCPU-minutes."]}}